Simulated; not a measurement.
{"formula": "Zr2Ru3Sb2", "space_group": "R3m", "property": "surface energy and band edges", "of": {"face": "(0 1 -1 2)", "terminations": ["Ru, with 2 Zr at 0.91 Å beneath it as cut", "2 Sb, with 2 Ru at 0.92 Å beneath it as cut"]}, "method": {"name": "r²SCAN on a slab, with HSE06 for the band edges that are marked so", "program": "dft", "known_error": "In our tests on ten faces, ionisation energies were on average 0.4 eV off in HSE06 and 0.8 in r²SCAN, and up to 1.1 and 1.7 too low (MgO), and seven faces' affinities 0.3 and 0.4 eV off on average, and up to 0.9 and 1.2; the surface energy is untested."}, "notes": ["The band edges given are the crystal's own.", "The surface stress is rough: in our test on one face of a metal, it went from 0.8 to 1.9 N/m with the mesh and the thickness.", "The slab's two sides differ, so its energy and stress are their means, and any pair of numbers is in the order of the terminations.", "The slab is bare and stoichiometric. A learned potential (PET-OMat) chose its cut and starting positions, from which r²SCAN relaxed it, with its middle held. A reconstruction may have been missed.", "The values leave out spin–orbit coupling."], "caution": "Some of these results are doubtful; see the notes after them.", "structure": {"cell": {"a": 4.504, "c": 21.958}, "sites": [["Zr", "3a", 0, 0, 0], ["Zr", "3a", 0, 0, 0.4922], ["Ru", "3a", 0, 0, 0.1245], ["Ru", "3a", 0, 0, 0.6185], ["Ru", "3a", 0, 0, 0.8729], ["Sb", "3a", 0, 0, 0.2511], ["Sb", "3a", 0, 0, 0.7433]], "relaxed_in": "r²SCAN", "starting_structure": "a calculated one from the Open Quantum Materials Database", "slab": {"atoms": 42, "thickness_A": 22.1, "surface_cell": {"a": 4.5, "b": 7.77, "gamma": 90.0}}}, "values": {"mean_surface_energy_J_per_m2": 1.95, "ionisation_energy_eV": [3.71, 4.68], "electron_affinity_eV": [2.93, 3.91], "ionisation_energy_hse06_eV": [3.66, 4.81], "electron_affinity_hse06_eV": [2.47, 3.61], "work_function_eV": [3.8, 4.78], "mean_tensile_surface_stress_averaged_over_directions_N_per_m": 1.3, "outer_atoms_move_out_from_slab_middle_A": [{"Ru": -0.25}, {"Sb": -0.14}]}, "ground_state": {"method": "r²SCAN", "program": "dft", "energy_above_hull_meV_per_atom": 0, "magnetic_order": "none"}, "notes_on_the_results": {"notes": ["The slab has no gap, because its faces have states of their own or charge passes between them. Moments or a larger reconstruction could open a gap and lower the energy.", "The band edges in HSE06 rest on its gap for the crystal, of 1.20 eV. In our tests on eight semiconductors of Ru or Ir, HSE06's gaps were 0.3 eV wider than measured on average, and r²SCAN's were the nearer in six.", "HSE06 was run on a mesh that is coarse for a slab with no gap, so its band edges are less sure.", "The cut breaks 17.2 Zr–Sb (3.10 to 3.30 Å), 14.3 Ru–Sb (2.71 to 2.85 Å) and 8.6 Zr–Ru (2.71 to 2.81 Å) bonds per nm², besides 8.6 Ru–Ru (3.12 to 3.16 Å) contacts, for the two new faces together.", "Another cut of this face gives 1.98 J/m², as the mean of its two sides.", "The remaining notes are on the crystal's structure and ground state.", "Without spin–orbit coupling, a narrow gap in r²SCAN of a compound of Sb, Te, Hg or Tl can be too wide as well as too narrow."]}, "run_times": {"this_property": ["The learned potential PET-OMat, first guess at the structure, which DFT may not use (7 atoms): 8 s on 4 vCPUs (AMD EPYC).", "The learned potential PET-OMat, screening and relaxations of candidate slabs, 4 runs (at most 128 atoms): from 47 s (1 face) to 2.2 min (14 faces) on 16 vCPUs, summing to 4.8 min.", "r²SCAN single point, 13 runs: from 16 s (7 atoms, 245 k-points) to 3.2 min (7 atoms, 1,428 k-points) on 4 vCPUs, summing to 15 min.", "r²SCAN single point, 31 runs: from 14 s (28 atoms, 10 k-points, cell with vacuum) to 6.1 min (84 atoms, 42 k-points, cell with vacuum) on 16 vCPUs (AMD EPYC), summing to 63 min.", "r²SCAN relaxation in a fixed cell, 18 runs (cell with vacuum): from 27 s (28 atoms, 15 k-points, 6 steps) to 5.2 min (84 atoms, 20 k-points, 5 steps) on 16 vCPUs (AMD EPYC), summing to 33 min.", "HSE06 single point with band energies (7 atoms, 108 k-points, bands at 4 k-points): 34 s on 16 vCPUs (AMD EPYC).", "r²SCAN single point with band energies, 2 runs (7 atoms, bands at 1 k-point): 6 s (108 k-points) and 8 s (196 k-points) on 4 vCPUs.", "HSE06 single point, 6 runs (cell with vacuum): from 2.0 min (28 atoms, 10 k-points) to 8.1 min (56 atoms, 9 k-points) on 16 vCPUs (AMD EPYC), summing to 24 min.", "Together these used 34 vCPU-hours.", "These runs were for 7 cuts of its faces together."]}}